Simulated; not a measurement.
{"formula": "C10H12Se4", "space_group": "P2_1/c", "property": "spin–orbit splittings at the band edges", "method": {"name": "r²SCAN with spin–orbit coupling", "program": "dft", "known_error": "In our tests on 11 semiconductors with no atom heavier than tellurium, r²SCAN's split-off energies were typically 5% under the measured ones (in Carrier and Wei, arXiv:cond-mat/0403409), while its gaps are usually too narrow, and its spin splittings have had only one test against measurement (Sakano et al., arXiv:1205.3005)."}, "notes": ["The bands, and so the gap, were made self-consistent with spin–orbit coupling, with no atom moved.", "The crystal has an inversion, which with time reversal keeps every level twofold, so no band's spins are split.", "Coordinates of k are in the reciprocal axes of the conventional cell.", "The remaining notes are on the crystal's structure and ground state.", "In a crystal of molecules, the gap in r²SCAN+rVV10 was typically 35 to 45% narrower than by G₀W₀ in our tests."], "values": {"r²SCAN_gap_without_the_coupling_eV": 3.13, "r²SCAN_gap_with_the_coupling_eV": 3.14, "valence_top_at": "near k = (0.29, 0, 0)", "conduction_bottom_at": "near k = (0.15, 0, 0.02)", "valence_spin_splitting_meV": 0, "valence_spin_splitting_coefficient_α_eV_Å": 0, "conduction_spin_splitting_meV": 0, "conduction_spin_splitting_coefficient_α_eV_Å": 0}, "structure": {"cell": {"a": 4.466, "b": 13.394, "c": 10.242, "beta": 94.68}, "sites": [["C", "4e", 0.0108, 0.0415, 0.2609], ["C", "4e", 0.0368, 0.1792, 0.423], ["C", "4e", 0.2188, 0.1032, 0.3535], ["C", "4e", 0.4012, 0.6286, 0.7729], ["C", "4e", 0.464, 0.1844, 0.6481], ["H", "4e", 0.1174, 0.6455, 0.0124], ["H", "4e", 0.0887, 0.7286, 0.1464], ["H", "4e", 0.1405, 0.4936, 0.1888], ["H", "4e", 0.1208, 0.5884, 0.3097], ["H", "4e", 0.3427, 0.0545, 0.4249], ["H", "4e", 0.384, 0.1418, 0.2988], ["Se", "4e", 0.2338, 0.546, 0.6473], ["Se", "4e", 0.291, 0.2268, 0.0313]], "relaxed_in": "r²SCAN+rVV10", "starting_structure": "a measured one from the Crystallography Open Database"}, "ground_state": {"method": "r²SCAN+rVV10", "program": "dft", "energy_above_hull_meV_per_atom": 331, "magnetic_order": "none"}, "notes_on_the_results": {"notes": ["Without the coupling, neither edge is a threefold level that lies clear of the other bands, so no split-off energy is given."]}, "run_times": {"this_property": ["r²SCAN single point, 2 runs (52 atoms): 5 s (20 k-points) and 10 s (72 k-points) on 16 vCPUs (AMD EPYC).", "r²SCAN single point with band energies, 3 runs (52 atoms, 20 k-points): from 6 s (bands at 10 k-points) to 14 s (bands at 59 k-points) on 16 vCPUs (AMD EPYC), summing to 29 s.", "r²SCAN+SOC single point with band energies (52 atoms, 20 k-points, with a search for the band edges over many further k-points): 44 s on 16 vCPUs (Intel Xeon).", "Together these used 23 vCPU-minutes."]}}